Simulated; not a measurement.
{"material": "amorphous SiO₂/largely crystalline HfO₂ with an oxide layer of 75% C and 25% Al", "family": "dipole layers between amorphous silica and largely crystalline hafnia", "design": {"dopant": "C", "codopant": "Al", "share": 25}, "added_cations_1e14_per_cm2": {"Al": 1.81, "C": 5.44}, "method": "Learned potentials made this structure. NEP89 quenched the two films, and PET-MAD relaxed them, and then, with every mass set to 25 u, melted the middle of the stack at 5000 K, held it at 3200 K for 4.5 ps, cooled it to 1400 K in 9 ps and then to 100 K, and relaxed it. r²SCAN at 500 eV (PAW, Γ point, dipole correction) then relaxed it for up to 12 steps, towards 0.12 eV/Å. Atoms tagged 0 stayed where the potentials put them, and those tagged 2 moved as one body. The undoped stacks' and crystalline oxides' values were calculated beforehand in the DFT code, with the same PAW files. A threshold shift is the vacuum step of a blank, which is the same stack with a layer of HfO₂, less this stack's. In trials with C alone, no chain of bonds joined the silica to the hafnia in 12 of 16 cells. The shift of such a cell is that of two separate faces with the oxide between them, and not of a bonded gate stack. About half of the carbon was free CO₂.", "check_against_measurements": "This method missed its check: for six elements, differences between mean shifts were 0.32 V off, where 0.25 was allowed and predicting no change gives 0.44. That supports a large change's direction, and not its size. The other quantities are unchecked. Measured with Al alone, in other stacks: +40 mV for each 10¹⁴/cm² (Suarez-Segovia et al., IEEE Electron Device Letters), and +0.12 V for 0.56 nm of its oxide (Zheng et al., IEEE Transactions on Electron Devices, 2022). No measured shift was compared for C.", "limits": "There is no silicon channel, gate metal or fixed charge, and the layer was put at the interface by hand. The potentials have no explicit long-range electrostatics. PET-MAD's energies favour large dipoles more than r²SCAN's do, so it probably exaggerates differences between layers. The slab's free faces can set its gap. The melt's height is fixed by an assumed volume for each oxide, which the added thickness mostly repeats.", "note": "This is one small glass. Its step scatters from glass to glass by 0.6 to 1.2 V, depending on the layer, so only the mean of many is a prediction. A state's shares are as the DFT code divides it among the atoms, and another division would give other shares.", "zero_of_the_shifts": "The blank only adds HfO₂ to HfO₂, which should shift nothing, yet its vacuum step lies 0.26 ± 0.05 V from that of the stack with no layer, for an unknown cause. So the zero of these shifts is unsure by about that much, and those from the blank were mostly more negative than the measured ones.", "threshold_shift_of_all_cells_V": {"mean": -0.354, "standard_error": 0.119, "cells": 121, "mean_from_the_stack_with_no_layer": -0.088}, "r2SCAN": {"vacuum_step_hafnia_less_silica_eV": -0.113, "slab_gap_eV": 3.962, "highest_filled_state_shares": {"O": 0.95, "Si": 0.0, "Hf": 0.05, "C": 0.0, "Al": 0.0}, "lowest_empty_state_shares": {"O": 0.44, "Si": 0.0, "Hf": 0.14, "C": 0.41, "Al": 0.01}, "threshold_shift_V": -1.748, "largest_force_left_eV_per_angstrom": 0.777, "dopants": {"Al": {"effective_coordination_number": 3.94, "oxygen_bond_angstrom": 1.779, "share_of_its_oxygens_on_Si": 0.12, "share_of_its_oxygens_on_Hf": 0.75}, "C": {"effective_coordination_number": 2.42, "oxygen_bond_angstrom": 1.22, "share_of_its_oxygens_on_Si": 0.07, "share_of_its_oxygens_on_Hf": 0.43}}, "Si_O_Si_bridges": 47, "oxygens_on_one_Si": 2, "O_O_bonds": 0}, "structure_from_the_learned_potentials": {"cell_angstrom": [10.5, 10.5, 30.0], "elements": "O O O O Si O Si O O O O O Si O O Si Si Si O Si Si O O O Si O Si O O Si O O O Si O O O O O Si Si O O Si O O O O O Si Si O O O O O O Si Si O Si O O O Si Si O O Si O O Si O Hf Hf O O O O O O O O O O O O Hf O O Hf Hf O O O Hf Hf O O Hf O Hf Hf O Hf Hf Hf Hf O O Hf O Hf O O O O O O O O O O Hf O O O O Hf Hf Hf Hf O O O O Hf O Hf O O Hf O O C O O O O O O Al C C C O O O O O O O O C O Al C", "tags": "01001111001000010100011011110001001000001110110010001011111100011010110121211222221112211222122211121112112111222212111121112122211212222221211111111111111111111111111", "positions_angstrom": [[7.958, 3.794, 7.732], [6.082, 8.538, 10.168], [5.118, 6.359, 5.432], [9.864, 5.05, 6.182], [2.877, 9.776, 9.584], [0.793, 2.826, 9.879], [3.454, 4.67, 11.127], [6.42, 10.119, 12.221], [9.252, 0.925, 7.884], [0.346, 1.408, 5.751], [4.85, 4.101, 11.708], [6.62, 9.999, 7.746], [1.799, 3.466, 8.695], [5.679, 4.941, 7.521], [5.818, 0.955, 5.573], [0.216, 7.658, 12.046], [1.825, 1.175, 6.428], [6.024, 8.592, 11.805], [1.164, 7.209, 6.639], [4.845, 2.131, 6.124], [5.746, 4.946, 5.888], [6.469, 3.666, 9.79], [6.801, 2.271, 11.974], [1.703, 10.051, 6.434], [0.939, 1.326, 10.504], [4.586, 8.122, 12.462], [8.078, 6.373, 11.841], [7.412, 4.886, 11.996], [5.318, 7.782, 7.762], [0.31, 5.913, 7.213], [3.46, 8.271, 6.087], [2.333, 4.451, 12.392], [8.858, 8.914, 8.913], [5.643, 9.071, 8.695], [2.805, 8.922, 10.922], [2.117, 8.838, 8.513], [7.311, 4.863, 5.424], [4.976, 3.59, 5.372], [1.847, 2.175, 7.716], [2.095, 8.552, 6.914], [9.401, 7.484, 9.467], [10.256, 9.141, 12.413], [7.833, 0.567, 10.192], [9.296, 1.217, 6.254], [0.311, 0.067, 14.452], [3.036, 3.968, 9.706], [4.357, 10.012, 9.013], [9.771, 6.56, 8.239], [8.245, 6.678, 10.26], [6.4, 3.652, 8.205], [5.002, 7.804, 6.162], [8.697, 2.614, 5.678], [0.212, 7.581, 10.422], [8.28, 0.032, 5.705], [10.384, 0.22, 9.99], [8.779, 0.731, 12.733], [3.49, 6.28, 10.938], [9.008, 0.019, 9.197], [7.475, 0.795, 11.774], [1.755, 7.385, 12.599], [6.719, 10.214, 6.109], [3.318, 1.574, 5.85], [5.481, 2.404, 7.634], [0.785, 1.204, 12.118], [10.308, 0.172, 12.953], [8.514, 4.124, 6.236], [2.362, 0.748, 9.975], [6.064, 8.851, 5.484], [6.407, 3.737, 11.391], [7.085, 7.524, 12.415], [1.253, 4.799, 7.946], [3.178, 7.636, 11.779], [6.279, 2.447, 22.804], [5.966, 7.832, 19.151], [7.744, 2.444, 24.197], [9.645, 9.803, 18.928], [7.171, 9.722, 16.107], [1.026, 5.947, 22.807], [1.026, 9.451, 22.804], [1.029, 2.45, 22.814], [9.002, 9.46, 22.606], [3.79, 7.701, 24.563], [4.852, 0.679, 21.034], [10.272, 4.164, 20.927], [0.878, 7.987, 15.896], [6.596, 4.192, 24.626], [3.753, 9.461, 22.608], [8.748, 2.502, 20.421], [7.826, 4.26, 20.226], [3.788, 4.199, 24.574], [5.166, 7.695, 23.098], [7.748, 5.944, 24.196], [4.86, 2.182, 18.908], [1.351, 7.7, 24.616], [9.004, 2.448, 22.615], [5.16, 0.697, 23.096], [0.853, 0.699, 19.221], [0.17, 0.298, 17.052], [10.107, 2.513, 18.942], [10.41, 0.7, 23.099], [2.477, 7.361, 20.526], [8.584, 0.173, 17.467], [3.334, 9.366, 20.507], [6.601, 7.695, 24.622], [3.912, 5.829, 20.491], [8.606, 9.459, 20.553], [7.749, 9.449, 24.193], [3.57, 2.487, 20.339], [6.141, 7.915, 16.934], [10.162, 0.708, 20.932], [2.498, 5.947, 24.193], [6.276, 9.446, 22.808], [2.497, 2.448, 24.201], [9.036, 4.199, 24.57], [3.292, 5.646, 14.089], [1.344, 0.697, 24.625], [2.488, 4.428, 20.158], [7.236, 9.571, 18.763], [3.622, 7.762, 16.049], [2.409, 0.686, 20.585], [9.035, 0.696, 24.571], [10.138, 7.896, 20.987], [4.854, 4.119, 21.03], [8.956, 5.836, 20.503], [6.593, 0.697, 24.622], [7.686, 7.501, 20.232], [3.786, 0.7, 24.57], [1.348, 4.201, 24.628], [10.413, 7.7, 23.094], [6.016, 0.696, 19.408], [1.955, 6.387, 15.783], [10.412, 4.196, 23.102], [7.555, 0.752, 20.81], [9.003, 5.95, 22.61], [9.04, 7.701, 24.563], [3.756, 5.945, 22.61], [2.497, 9.452, 24.191], [3.753, 2.452, 22.616], [5.16, 4.193, 23.101], [1.651, 5.197, 17.272], [6.277, 5.943, 22.811], [0.964, 4.133, 18.946], [4.974, 7.766, 20.967], [2.06, 2.377, 18.804], [6.162, 8.997, 16.335], [8.834, 6.404, 15.686], [9.565, 6.578, 12.53], [5.723, 2.406, 14.975], [7.712, 1.61, 18.425], [7.867, 1.78, 15.592], [4.926, 6.223, 18.843], [0.966, 9.762, 15.844], [6.785, 2.094, 15.286], [2.29, 5.062, 13.568], [3.732, 9.003, 15.981], [8.035, 5.718, 17.751], [4.701, 9.497, 19.008], [1.625, 9.221, 19.203], [1.193, 5.106, 14.221], [10.301, 3.214, 16.049], [0.056, 6.15, 19.202], [1.886, 2.478, 15.356], [2.833, 9.875, 15.923], [8.433, 6.063, 16.713], [4.996, 9.58, 15.887], [0.916, 7.653, 19.773], [0.841, 2.836, 15.691]]}, "structure_after_r2SCAN": {"cell_angstrom": [10.5, 10.5, 30.0], "elements": "O O O O Si O Si O O O O O Si O O Si Si Si O Si Si O O O Si O Si O O Si O O O Si O O O O O Si Si O O Si O O O O O Si Si O O O O O O Si Si O Si O O O Si Si O O Si O O Si O Hf Hf O O O O O O O O O O O O Hf O O Hf Hf O O O Hf Hf O O Hf O Hf Hf O Hf Hf Hf Hf O O Hf O Hf O O O O O O O O O O Hf O O O O Hf Hf Hf Hf O O O O Hf O Hf O O Hf O O C O O O O O O Al C C C O O O O O O O O C O Al C", "tags": "01001111001000010100011011110001001000001110110010001011111100011010110121211222221112211222122211121112112111222212111121112122211212222221211111111111111111111111111", "positions_angstrom": [[7.958, 3.794, 7.732], [6.073, 8.521, 10.16], [5.118, 6.359, 5.432], [9.864, 5.05, 6.182], [2.877, 9.775, 9.588], [0.797, 2.837, 9.872], [3.447, 4.651, 11.072], [6.393, 10.114, 12.193], [9.252, 0.925, 7.884], [0.346, 1.408, 5.751], [4.845, 4.12, 11.674], [6.62, 9.999, 7.746], [1.799, 3.466, 8.695], [5.679, 4.941, 7.521], [5.818, 0.955, 5.573], [0.198, 7.652, 12.029], [1.825, 1.175, 6.428], [6.007, 8.58, 11.798], [1.164, 7.209, 6.639], [4.845, 2.131, 6.124], [5.746, 4.946, 5.888], [6.476, 3.664, 9.784], [6.769, 2.264, 11.95], [1.703, 10.051, 6.434], [0.94, 1.333, 10.489], [4.57, 8.095, 12.439], [8.067, 6.37, 11.846], [7.404, 4.883, 11.984], [5.318, 7.782, 7.762], [0.31, 5.913, 7.213], [3.46, 8.271, 6.087], [2.268, 4.33, 12.228], [8.858, 8.914, 8.913], [5.643, 9.071, 8.695], [2.79, 8.918, 10.921], [2.117, 8.838, 8.513], [7.311, 4.863, 5.424], [4.976, 3.59, 5.372], [1.847, 2.175, 7.716], [2.095, 8.552, 6.914], [9.4, 7.48, 9.469], [10.204, 9.145, 12.292], [7.816, 0.565, 10.168], [9.296, 1.217, 6.254], [0.304, -0.004, 14.354], [3.073, 3.952, 9.638], [4.357, 10.012, 9.013], [9.771, 6.56, 8.239], [8.24, 6.687, 10.264], [6.4, 3.652, 8.205], [5.002, 7.804, 6.162], [8.697, 2.614, 5.678], [0.223, 7.531, 10.407], [8.28, 0.032, 5.705], [10.39, 0.229, 9.962], [8.756, 0.733, 12.68], [3.438, 6.267, 10.917], [9.004, 0.018, 9.194], [7.441, 0.791, 11.747], [1.731, 7.391, 12.606], [6.719, 10.214, 6.109], [3.318, 1.574, 5.85], [5.481, 2.404, 7.634], [0.765, 1.21, 12.09], [10.277, 0.16, 12.885], [8.514, 4.124, 6.236], [2.362, 0.749, 9.966], [6.064, 8.851, 5.484], [6.399, 3.739, 11.384], [7.071, 7.521, 12.41], [1.253, 4.799, 7.946], [3.152, 7.621, 11.773], [5.997, 2.27, 22.535], [5.682, 7.635, 18.87], [7.462, 2.267, 23.928], [9.361, 9.627, 18.736], [6.968, 9.542, 15.805], [0.744, 5.77, 22.538], [0.744, 9.274, 22.535], [0.746, 2.273, 22.545], [8.72, 9.283, 22.338], [3.508, 7.524, 24.294], [4.595, 0.497, 20.748], [9.999, 3.986, 20.651], [0.647, 7.817, 15.68], [6.314, 4.015, 24.357], [3.471, 9.284, 22.339], [8.469, 2.314, 20.182], [7.554, 4.072, 19.954], [3.506, 4.022, 24.305], [4.884, 7.518, 22.829], [7.466, 5.767, 23.927], [4.552, 1.988, 18.614], [1.069, 7.523, 24.347], [8.722, 2.271, 22.346], [4.878, 0.52, 22.827], [0.572, 0.516, 19.0], [-0.064, 0.095, 16.889], [9.799, 2.316, 18.681], [10.128, 0.523, 22.83], [2.186, 7.172, 20.259], [8.333, -0.047, 17.237], [3.056, 9.168, 20.236], [6.319, 7.518, 24.353], [3.624, 5.645, 20.219], [8.289, 9.254, 20.313], [7.466, 9.272, 23.924], [3.301, 2.309, 20.071], [5.929, 7.745, 16.634], [9.888, 0.558, 20.697], [2.216, 5.77, 23.924], [5.993, 9.269, 22.539], [2.215, 2.271, 23.932], [8.754, 4.022, 24.301], [3.179, 5.472, 13.97], [1.062, 0.52, 24.356], [2.202, 4.254, 19.886], [6.954, 9.362, 18.481], [3.429, 7.617, 15.826], [2.149, 0.489, 20.322], [8.753, 0.519, 24.302], [9.855, 7.709, 20.716], [4.568, 3.942, 20.751], [8.668, 5.655, 20.246], [6.311, 0.52, 24.353], [7.389, 7.308, 19.985], [3.504, 0.523, 24.301], [1.066, 4.024, 24.359], [10.131, 7.523, 22.825], [5.714, 0.506, 19.094], [1.775, 6.245, 15.607], [10.13, 4.02, 22.833], [7.273, 0.572, 20.498], [8.721, 5.773, 22.341], [8.758, 7.524, 24.294], [3.474, 5.768, 22.341], [2.215, 9.275, 23.922], [3.471, 2.275, 22.347], [4.878, 4.016, 22.832], [1.449, 5.089, 17.073], [5.995, 5.766, 22.542], [0.663, 3.939, 18.703], [4.698, 7.588, 20.684], [1.77, 2.199, 18.568], [5.951, 8.832, 16.053], [8.11, 5.802, 15.282], [9.549, 6.584, 12.529], [6.227, 2.81, 15.026], [7.388, 1.395, 18.076], [8.152, 1.55, 15.415], [4.62, 6.051, 18.551], [0.78, 9.581, 15.741], [7.177, 2.181, 15.23], [2.186, 4.906, 13.425], [3.53, 8.862, 15.816], [7.609, 5.656, 17.537], [4.408, 9.295, 18.717], [1.348, 9.028, 18.938], [1.064, 4.93, 14.024], [10.591, 2.898, 15.972], [-0.247, 5.965, 18.93], [2.16, 2.321, 15.104], [2.621, 9.724, 15.865], [7.855, 5.741, 16.407], [4.776, 9.443, 15.658], [0.628, 7.463, 19.501], [1.127, 2.598, 15.539]]}, "run_times": ["melt and quench of 2 cells with the learned potential PET-MAD, 64 runs (167 atoms): 2,160 to 5,905 s each on 4 vCPUs (AMD EPYC, Intel Xeon).", "r²SCAN relaxation, 125 runs (167 atoms): 148 to 845 s each on 16 vCPUs (AMD EPYC, Intel Xeon).", "HSE06 single point, 4 runs (167 atoms): 375 to 515 s each on 16 vCPUs (AMD EPYC)."]}